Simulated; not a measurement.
{"formula": "Mn2AlB2", "space_group": "Cmmm", "property": "surface energy and work function", "of": {"face": "(0 0 1)", "termination": "half a plane of Mn, with AlB2 at 1.46 Å beneath it as cut"}, "method": {"name": "r²SCAN on a slab", "program": "dft", "known_error": "In our r²SCAN tests on four faces of Fe and Ni, work functions were 0.25 to 1.0 eV too low, and Fe's mean surface energy matched measurement; other magnets' are untested."}, "notes": ["The slab was started in the crystal's magnetic order, and no other was tried at the face.", "The surface stress is rough: in our test on one face of a metal, it went from 0.8 to 1.9 N/m with the mesh and the thickness.", "The moments are sizes, for each element's outermost atoms, however deep those lie. Each is within a sphere whose radius is about 0.4 of its atom's shortest bond, so a change in that bond at the face changes the value by that alone.", "The cut leaves half of one plane on each side, and a face that ends in a whole plane can have very different values.", "The cut breaks 36.5 Mn–B (2.20 Å), 24.4 Mn–Al (2.62 Å), 24.4 Mn–Mn (2.77 to 2.92 Å) and 6.1 Al–Al (2.92 Å) bonds per nm², for the two new faces together.", "The slab is bare and stoichiometric. A learned potential (PET-OMat) chose its cut and starting positions, from which r²SCAN relaxed it. A reconstruction may have been missed, and no other thickness was tried.", "The remaining notes are on the crystal's structure and ground state.", "r²SCAN can give a metal moments that are too large, or that the real one lacks, and can choose the wrong order."], "structure": {"cell": {"a": 2.965, "b": 11.079, "c": 2.921}, "sites": [["Mn", "4i", 0, 0.1442, 0], ["Al", "2c", 0.5, 0, 0.5], ["B", "4j", 0, 0.2924, 0.5]], "relaxed_in": "r²SCAN", "starting_structure": "a measured one from the Crystallography Open Database", "slab": {"atoms": 40, "thickness_A": 11.7, "surface_cell": {"a": 2.96, "b": 11.08, "gamma": 90.0}}}, "values": {"surface_energy_J_per_m2": 2.43, "work_function_eV": 3.64, "tensile_surface_stress_averaged_over_directions_N_per_m": 0.6, "outer_atoms_move_out_from_slab_middle_A": {"Mn": -0.01}, "moment_within_spheres_of_topmost_atoms_μB": {"Mn": 3.35}, "their_moment_within_spheres_in_the_crystal_μB": {"Mn": 2.39}}, "ground_state": {"method": "r²SCAN", "program": "dft", "energy_above_hull_meV_per_atom": 0, "magnetic_order": "antiferromagnetic"}, "notes_on_the_results": {"notes": ["Another cut of this face gives 2.62 J/m², as the mean of its two sides.", "Another cut of this face gives 2.68 J/m²."]}, "run_times": {"this_property": ["The learned potential PET-OMat, first guess at the structure, which DFT may not use (10 atoms): 8 s on 4 vCPUs (AMD EPYC).", "The learned potential PET-OMat, screening and relaxations of candidate slabs, 4 runs: from 38 s (at most 179 atoms, 1 face) to 73 s (at most 96 atoms, 12 faces) on 16 vCPUs (Intel Xeon), summing to 3.5 min.", "r²SCAN relaxation in a fixed cell, 7 runs (spin-polarised, cell with vacuum): from 2.8 min (40 atoms, 49 k-points, 5 steps) to 17 min (80 atoms, 28 k-points, 5 steps) on 16 vCPUs, summing to 54 min.", "r²SCAN single point, 13 runs (spin-polarised): from 57 s (10 atoms, 2,300 k-points) to 16 min (80 atoms, 50 k-points, cell with vacuum) on 16 vCPUs, summing to 48 min.", "Together these used 28 vCPU-hours.", "These runs were for 7 cuts of its faces together."]}}